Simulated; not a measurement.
{"formula": "Ba2SrCa6", "space_group": "C2/m", "property": "magnetic ground state among collinear orders", "method": {"name": "r²SCAN", "program": "dft", "known_error": "On metals with no moment on V to Ni or in an f shell in our tests, it told rightly whether a magnet has a net moment or is an antiferromagnet in 4 of 7, gave moments to 7 of 18 that have no magnetic order, and made weak magnets' moments several times too large. Its competing phases and elements may have used any of our builds. Put on one zero, their energies agreed within 0.13 meV per atom in nine of ten, but about one magnetic run in fifty ended in another state."}, "notes": ["The moments are spins alone, and a site's is that within a sphere whose radius is about 0.4 of its atom's shortest bond.", "A label such as Ca3 counts that element's sites, in the structure's order."], "caution": "Some of these results are doubtful; see the notes after them.", "values": {"magnetic_order": "ferromagnetic", "kind_of_order_is_decided_in_this_method": false, "net_moment_μB_per_formula_unit": 1.14, "magnetisation_T": 0.03, "site_moments_μB": {"Sr": 0.09, "Ca3": 0.07}, "spin_polarisation_at_fermi_level_percent": -9, "list_of_orders": [{"order": "parallel spins", "energy_meV_per_magnetic_atom": 0}, {"order": "no moments", "energy_meV_per_magnetic_atom": 74}]}, "structure": {"cell": {"a": 20.751, "b": 4.193, "c": 10.529, "beta": 102.44}, "sites": [["Ba", "4i", 0.4233, 0, 0.6321], ["Sr", "2a", 0, 0, 0], ["Ca", "4i", 0.1058, 0, 0.7265], ["Ca", "4i", 0.251, 0, 0.3418], ["Ca", "4i", 0.3223, 0, 0.9642]], "relaxed_in": "r²SCAN", "starting_structure": "a calculated one from the Alexandria database"}, "ground_state": {"method": "r²SCAN", "program": "dft", "energy_above_hull_meV_per_atom": 18}, "notes_on_the_results": {"notes": ["A rougher run with slight opposed spins ended close enough in energy to parallel spins that those may not be the lowest, so the kind of order isn't decided.", "By their coarse meshes of k-points, the list's energies can be several meV off.", "The polarisation is averaged over about 0.1 eV, and is negative since it favours the minority spin.", "DFT often gives a metal weak moments that the real one lacks, so this one's may not be real.", "This is the lowest state found from five collinear starts. The list's distances and energies, per magnetic atom, are from rougher runs with fewer k-points, on the structure relaxed from parallel spins. With the two compared states relaxed and with the full k-points, the best other state lies 68 meV per magnetic atom higher. Most of the moment lies outside the spheres of the atoms that count as magnetic, so these energies aren't couplings between those atoms' spins. One rougher run, whose opposed spins are slight within the atomic spheres, ended 25 meV per magnetic atom above parallel spins, and isn't counted among the other states. So parallel spins may lead by less or not at all. The atoms that count as magnetic here are all of the Sr and 1/3 of the Ca."]}}